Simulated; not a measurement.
{"material": "amorphous Bi₃₅Al₁₉Te₄₆ oxide", "family": "optical oxide films and glasses", "design": {"base": "Te", "second": "Al", "second_percent": 19, "third": "Bi", "third_percent": 35, "fourth": null, "fourth_percent": 0}, "nominal_atomic_percent": {"Al": 6.96, "Bi": 12.82, "O": 63.37, "Te": 16.85}, "method": "One cell of this glass, which learned potentials quenched from the melt and DFT then relaxed. One cell's values scatter about the glass's. Springs kept the hot anions from pairing. So fast a quench leaves more disorder than a real glass has, and the composition may really crystallise or unmix. VASP then calculated the cells in r²SCAN+rVV10 at one k-point, without spin. A learned potential proposes how the ions follow a strain or a field, and directions in which it slides are pinned. That can leave one cell's modulus a fifth too high. The moduli are Voigt's averages, an upper bound. Neighbours are counted within 1.32 times the cation's usual distance to its three nearest anions, and their means are over the cations. The mean bond length averages each kind of bond's median. The formation energy is from the elements' crystals and molecules, with no correction. The electrons' responses are plain r²SCAN's. The spectrum is of independent electrons on a finer mesh, with the empty bands raised by HSE06's shift. Tauc's line is fitted where α is 30,000 to 200,000 per cm, and no gap is given where it ends well below the cells' lowest transitions. The index is at 633 nm, from ε∞ in a finite field, with that spectrum's dispersion.", "check_against_measurements": {"summary": "Against measurements on dense films and bulk glasses of oxides and oxynitrides, this method's mean error, and its root-mean-square error in a change, were: density 1% low and 5% (45 cases); Young's modulus 18% low and 21% (29 cases); index 1% high and 3% (34 cases); dielectric constant κ 3% low and 37% (76 cases); Tauc gap 13% low and 23% (31 cases, and 1 with no value). Over amorphous materials of all sorts, they were 1% high and 2% for 50 bond lengths, and 1% high and 13% for 53 coordination numbers. No formation energy or thermal conductivity was compared.", "properties": {"density": {"bar": "met", "least_change_taken_as_resolved": "12%"}, "Young's modulus": {"bar": "missed, with an error in a change of 21% (23% among films), against a bar of 11% and 64% for predicting no change", "least_change_taken_as_resolved": "26%"}, "refractive index": {"bar": "missed, with an error in a change of 4.1% among films, against a bar of 3.5% and 19% for predicting no change", "least_change_taken_as_resolved": "7%"}, "dielectric constant κ": {"bar": "missed, with an error in a change of 37% (45% among films), against a bar of 15% and 90% for predicting no change", "least_change_taken_as_resolved": "57%"}, "Tauc gap": {"bar": "missed, with an error in a change of 23%, against a bar of 9% and 39% for predicting no change", "least_change_taken_as_resolved": "26%"}, "mean bond length": {"bar": "missed, with an error in a change of 2.7% among films, against a bar of 2% and 22% for predicting no change", "least_change_taken_as_resolved": "4%"}, "mean coordination number": {"bar": "missed, with an error in a change of 13% (15% among films), against a bar of 10% and 69% for predicting no change", "least_change_taken_as_resolved": "17%"}}}, "atoms_in_the_cell": {"Al": 7, "Bi": 13, "O": 64, "Te": 17}, "density_g_per_cm3": 6.089, "youngs_modulus_gpa": 43.429, "mean_coordination": 4.432, "mean_bond_length_angstrom": 2.038, "formation_energy_ev_per_atom": -1.537, "bulk_modulus_gpa": 30.463, "shear_modulus_gpa": 17.201, "failures": [], "structure_from_the_learned_potential": {"cubic_cell_side_angstrom": 11.788, "positions_angstrom": {"Al": [[6.943, 6.251, 0.873], [8.993, 7.604, 2.776], [1.32, 2.417, 7.624], [4.589, 8.612, 0.208], [8.272, 1.844, 0.346], [5.714, 0.586, 1.867], [4.083, 9.455, 9.024]], "Bi": [[5.47, 3.218, 7.463], [5.564, 6.335, 9.407], [8.295, 0.499, 4.371], [8.211, 10.528, 0.856], [10.161, 3.185, 6.518], [11.081, 10.087, 3.161], [2.368, 8.686, 3.577], [9.827, 11.77, 8.787], [3.571, 5.854, 1.388], [1.324, 8.829, 11.464], [0.106, 3.72, 10.32], [1.44, 7.798, 8.053], [9.63, 4.36, 2.001]], "O": [[9.135, 11.398, 2.589], [9.576, 1.245, 7.136], [6.602, 4.438, 8.884], [3.652, 0.601, 6.092], [5.185, 2.349, 1.554], [7.284, 5.686, 10.98], [4.887, 10.876, 8.316], [9.927, 8.817, 1.952], [10.943, 1.717, 10.165], [9.733, 4.466, 11.491], [3.905, 9.554, 1.628], [7.806, 2.667, 10.611], [2.158, 10.808, 11.458], [5.167, 5.832, 7.289], [6.402, 10.562, 2.221], [1.943, 2.773, 9.425], [3.945, 4.67, 10.132], [3.095, 7.649, 11.747], [11.601, 3.224, 8.149], [0.01, 5.144, 5.967], [0.32, 8.306, 4.088], [9.64, 9.159, 8.409], [6.752, 1.373, 3.303], [2.504, 6.35, 6.243], [8.071, 4.547, 3.719], [7.766, 11.092, 8.927], [7.292, 7.59, 8.686], [1.254, 0.624, 7.729], [0.497, 3.259, 2.949], [10.111, 2.345, 4.28], [7.017, 10.595, 4.934], [4.552, 2.043, 9.251], [1.283, 9.499, 1.926], [9.251, 0.323, 11.313], [2.435, 3.588, 6.845], [6.525, 1.368, 7.753], [0.647, 2.372, 0.23], [2.3, 1.809, 3.918], [5.872, 7.592, 0.773], [9.907, 9.406, 4.936], [1.861, 4.533, 0.706], [5.915, 5.04, 1.603], [3.983, 8.174, 7.724], [1.072, 11.317, 5.058], [3.314, 4.122, 2.879], [9.932, 2.068, 1.123], [7.821, 3.237, 1.529], [11.552, 7.363, 9.561], [7.458, 8.242, 3.325], [2.331, 9.202, 9.392], [2.593, 6.762, 3.013], [10.686, 9.751, 10.863], [8.532, 6.345, 1.623], [0.671, 9.506, 7.07], [8.92, 7.401, 6.504], [5.665, 5.691, 4.711], [0.366, 2.337, 5.821], [7.159, 3.557, 6.052], [7.105, 0.601, 0.714], [5.022, 9.182, 10.434], [4.433, 0.111, 3.32], [9.87, 6.756, 4.054], [6.31, 8.109, 6.053], [4.473, 0.131, 0.572]], "Te": [[6.117, 9.462, 3.757], [7.816, 8.734, 7.284], [6.103, 0.243, 9.225], [1.958, 11.007, 6.669], [10.694, 7.751, 5.471], [4.072, 1.509, 4.546], [1.761, 4.773, 5.46], [6.206, 3.47, 2.69], [2.928, 11.218, 1.358], [9.948, 8.254, 10.047], [8.358, 4.373, 10.059], [4.598, 7.162, 6.074], [7.419, 5.307, 5.324], [3.521, 2.91, 10.538], [0.127, 1.626, 4.072], [11.102, 0.919, 0.133], [2.152, 3.014, 1.877]]}}, "structure_relaxed_by_dft": {"cubic_cell_side_angstrom": 11.848, "positions_angstrom": {"Al": [[6.971, 6.258, 0.88], [9.011, 7.644, 2.783], [1.345, 2.43, 7.679], [4.624, 8.618, 0.184], [8.299, 1.838, 0.369], [5.758, 0.588, 1.951], [4.135, 9.49, 9.051]], "Bi": [[5.489, 3.237, 7.502], [5.616, 6.329, 9.468], [8.336, 0.504, 4.445], [8.254, 10.587, 0.917], [10.26, 3.239, 6.533], [11.155, 10.136, 3.144], [2.362, 8.676, 3.537], [9.904, 0.007, 8.797], [3.578, 5.84, 1.323], [1.364, 8.904, 11.477], [0.097, 3.719, 10.384], [1.482, 7.883, 8.075], [9.66, 4.373, 2.007]], "O": [[9.203, 11.462, 2.648], [9.643, 1.272, 7.144], [6.654, 4.435, 8.934], [3.608, 0.713, 6.117], [5.219, 2.351, 1.612], [7.318, 5.67, 11.053], [4.977, 10.887, 8.329], [9.934, 8.873, 1.954], [10.969, 1.695, 10.213], [9.774, 4.488, 11.557], [3.95, 9.568, 1.607], [7.839, 2.688, 10.709], [2.264, 10.865, 11.509], [5.163, 5.838, 7.343], [6.443, 10.631, 2.305], [1.959, 2.809, 9.48], [4.019, 4.642, 10.255], [3.128, 7.659, 11.77], [11.672, 3.213, 8.191], [0.014, 5.168, 6.021], [0.305, 8.332, 4.087], [9.671, 9.201, 8.477], [6.775, 1.394, 3.376], [2.509, 6.374, 6.258], [8.109, 4.626, 3.756], [7.827, 11.187, 8.935], [7.353, 7.579, 8.732], [1.266, 0.636, 7.754], [0.486, 3.282, 2.956], [10.17, 2.35, 4.323], [7.07, 10.619, 4.988], [4.538, 2.037, 9.27], [1.293, 9.503, 1.887], [9.272, 0.319, 11.414], [2.434, 3.63, 6.903], [6.542, 1.364, 7.762], [0.604, 2.368, 0.221], [2.298, 1.82, 3.894], [5.904, 7.598, 0.748], [9.994, 9.501, 4.949], [1.833, 4.537, 0.693], [5.936, 5.047, 1.61], [3.998, 8.194, 7.767], [0.995, 11.426, 5.094], [3.329, 4.124, 2.835], [9.967, 2.094, 1.118], [7.845, 3.242, 1.565], [11.636, 7.48, 9.595], [7.48, 8.299, 3.335], [2.373, 9.301, 9.416], [2.581, 6.752, 2.949], [10.792, 9.835, 10.903], [8.559, 6.371, 1.635], [0.683, 9.599, 7.095], [8.961, 7.507, 6.512], [5.692, 5.747, 4.777], [0.388, 2.388, 5.816], [7.134, 3.554, 6.023], [7.143, 0.608, 0.791], [5.056, 9.195, 10.471], [4.446, 0.116, 3.373], [9.899, 6.844, 4.086], [6.327, 8.125, 6.139], [4.538, 0.125, 0.632]], "Te": [[6.158, 9.513, 3.809], [7.832, 8.762, 7.349], [6.158, 0.231, 9.226], [1.942, 11.095, 6.663], [10.73, 7.838, 5.478], [4.058, 1.548, 4.546], [1.762, 4.794, 5.513], [6.24, 3.488, 2.707], [3.001, 11.237, 1.361], [10.034, 8.34, 10.111], [8.398, 4.372, 10.134], [4.628, 7.174, 6.128], [7.44, 5.311, 5.372], [3.541, 2.882, 10.579], [0.121, 1.66, 4.085], [11.115, 0.931, 0.13], [2.132, 3.031, 1.874]]}}, "run_times": ["melt and quench on the learned potential PET-MAD-S 1.6, 6 runs (101 atoms): 7,364 to 9,084 s each on 4 vCPUs (AMD EPYC).", "r²SCAN+rVV10 relaxation in VASP, 6 runs (101 atoms): 363 to 1,009 s each on 16 vCPUs (AMD EPYC, Intel Xeon).", "r²SCAN response to a field in VASP, 3 runs (101 atoms): 863 to 8,014 s each on 16 vCPUs (AMD EPYC, Intel Xeon).", "r²SCAN response to a field in VASP (again, by damped steps, as the Born charges had missed their sum rule), 2 runs (101 atoms): 1,598 to 1,718 s each on 16 vCPUs (AMD EPYC, Intel Xeon).", "r²SCAN+rVV10 force constants in VASP, 3 runs (101 atoms): 574 to 741 s each on 16 vCPUs (AMD EPYC, Intel Xeon).", "r²SCAN+rVV10 elastic constants in VASP, 6 runs (101 atoms): 766 to 1,296 s each on 16 vCPUs (AMD EPYC, Intel Xeon).", "HSE06 levels in VASP, 4 runs (101 atoms): 197 to 279 s each on 16 vCPUs (AMD EPYC, Intel Xeon).", "r²SCAN optical spectrum in VASP, 4 runs (101 atoms): 691 to 1,465 s each on 16 vCPUs (AMD EPYC).", "r²SCAN response to a field in VASP, with no result: 10,555 s on 16 vCPUs (AMD EPYC).", "r²SCAN response to a field in VASP (again, by damped steps, as the Born charges had missed their sum rule), with no result: 4,280 s on 16 vCPUs (AMD EPYC)."]}